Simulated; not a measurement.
{"formula": "BaAg2SnS4", "space_group": "I222", "property": "effective masses", "method": {"name": "r²SCAN without spin–orbit coupling or phonons, as the bare bands' conductivity masses, averaged over each edge's carriers at 300 K", "program": "The DFT code and BoltzTraP2 26.3.1"}, "notes": ["A carrier's mass is the harmonic mean over directions.", "The distance to the next band is the least at one k-point, among the states within 0.1 eV of the edge.", "Coordinates of k are in the reciprocal axes of the conventional cell.", "The remaining notes are on the crystal's structure and ground state.", "r²SCAN puts Cu's and Ag's filled d levels too high, so such a compound's gap is typically 0.6 to 1.1 eV too narrow, and can close."], "caution": "Some of these results are doubtful; see the notes after them.", "values": {"electron_mass_mₑ": 0.33, "electron_masses_by_direction_mₑ": {"along a": 0.24, "along b": 0.35, "along c": 0.5}, "electron_density_of_states_mass_mₑ": 0.33, "effective_density_of_conduction_states_at_300_K_per_cm3": 4.9e+18, "conduction_bottom_at": "Γ", "distance_to_the_next_conduction_band_eV": 1.55, "hole_mass_mₑ": 0.49, "hole_masses_by_direction_mₑ": {"along b": 0.39, "along a": 0.44, "along c": 0.82}, "hole_density_of_states_mass_mₑ": 0.5, "effective_density_of_valence_states_at_300_K_per_cm3": 9e+18, "valence_top_at": "zone-boundary point k = (0, 0, 1)", "distance_to_the_next_valence_band_eV": 1.69}, "structure": {"cell": {"a": 6.862, "b": 7.232, "c": 8.188}, "sites": [["Ag", "4i", 0, 0, 0.3141], ["Ba", "2b", 0.5, 0, 0], ["Sn", "2d", 0, 0.5, 0], ["S", "8k", 0.2029, 0.3087, 0.1699]], "relaxed_in": "r²SCAN", "starting_structure": "a measured one from the Crystallography Open Database"}, "ground_state": {"method": "r²SCAN", "program": "dft", "energy_above_hull_meV_per_atom": 0, "magnetic_order": "none"}, "notes_on_the_results": {"notes": ["The gap of these bands, 0.82 eV, is well under HSE06's with spin–orbit coupling, 1.39, so a light band's mass is probably too light."], "on_the_method": {"known_error": "These bands' gap is far from HSE06's, which our tests don't cover, and a light band's mass can then be off by a factor of two or more."}}, "run_times": {"this_property": ["r²SCAN single point with band energies, 3 runs (8 atoms, 5×5×5 k-mesh): from 16 s (bands at 112 k-points) to 26 s (bands at 58 k-points) on 4 vCPUs, summing to 59 s.", "r²SCAN single point with band energies, 3 runs (8 atoms, 5×5×5 k-mesh): from 12 s (bands at 320 k-points) to 18 s (bands at 180 k-points) on 16 vCPUs (AMD EPYC), summing to 44 s.", "BoltzTraP2, band interpolation and Boltzmann transport (8 atoms, 2 bands, 427 irreducible k-points): 13 s on 4 vCPUs (Intel Xeon).", "Together these used 17 vCPU-minutes."]}}